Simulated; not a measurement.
{"formula": "PaSeSBr", "space_group": "P3m1", "property": "band gap", "method": {"name": "HSE06, without phonons or spin–orbit coupling, but for the values that name the coupling", "program": "dft", "known_error": "In our three tests on gaps that end in an empty f level, HSE06 without spin–orbit coupling lay 0 to 1.1 eV above the measured optical gap."}, "notes": ["HSE06's band edges were sought on its k-mesh, at points where the ground state's bands lie at or near their edges, and where its own levels pointed to a narrower gap. So a place that symmetry doesn't fix is usually taken from those bands, and is only rough.", "The change that spin–orbit coupling makes to the gap is from HSE06 made self-consistent with it.", "Coordinates of k are in the reciprocal axes of the conventional cell.", "The remaining notes are on the crystal's structure and ground state.", "Few compounds of Pa have been made, so a missing competing phase is likelier than usual."], "values": {"band_gap_eV": 2.13, "gap_type": "indirect", "valence_top_at": "near k = (0.38, 0, 0.39)", "conduction_bottom_at": "L", "least_direct_gap_eV": 2.19, "least_direct_gap_at": "L", "band_gap_with_spin_orbit_eV": 1.93, "least_direct_gap_with_spin_orbit_eV": 2.01}, "structure": {"cell": {"a": 4.428, "c": 6.871}, "sites": [["Pa", "1a", 0, 0, 0], ["Se", "1b", "1/3", "2/3", 0.2014], ["S", "1c", "2/3", "1/3", 0.8991], ["Br", "1a", 0, 0, 0.5997]], "relaxed_in": "r²SCAN+rVV10", "starting_structure": "a calculated one from the Alexandria database"}, "ground_state": {"method": "r²SCAN+rVV10", "program": "dft", "energy_above_hull_meV_per_atom": 104, "band_gap_eV": 1.43, "band_gap_with_spin_orbit_eV": 1.21, "magnetic_order": "none"}, "notes_on_the_results": {"notes": ["At their nearest, the two edges' k-points lie 0.22 Å⁻¹ apart."]}, "run_times": {"this_property": ["HSE06 single point with band energies, 2 runs (4 atoms): 26 s (144 k-points, bands at 3 k-points) and 26 s (36 k-points, bands at 4 k-points) on 16 vCPUs (Intel Xeon).", "HSE06+SOC single point with band energies (4 atoms, 36 k-points, bands at 4 k-points): 79 s on 16 vCPUs (Intel Xeon).", "Together these used 35 vCPU-minutes."]}}